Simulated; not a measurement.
{"formula": "LiScPdGe", "space_group": "F-43m", "property": "lattice thermal conductivity", "of": {"temperature_K": 300}, "method": {"name": "the phonons' Boltzmann equation with three-phonon, four-phonon and isotope scattering, and wave-like tunnelling between branches, on forces from r²SCAN", "program": "The DFT code, phono3py 4.13 and FourPhonon 1.3, with our own scripts for the force constants", "known_error": "In our test of r²SCAN near 300 K on 44 crystals that are bonded in three dimensions, it lay typically 13% above single crystals' measured values and 50% above polycrystals', and one in ten was off by a factor of 2."}, "notes": ["The crystal is taken as perfectly ordered, and any mixing of its elements on one kind of site, as in a solid solution, would usually lower the conductivity, and greatly if their masses differ widely.", "The conductivity is a mean over directions, for the perfect lattice as it is at 0 K, whether or not that survives to this temperature.", "The force constants were fitted to the forces in 84 randomly displaced supercells, with Born charges found by perturbation theory with r²SCAN.", "The strongest bonds set the cubic forces' share, which says little of a loosely held atom.", "The carriers' medians are weighted by the heat that each mode carries, and that of the free path needn't be the product of the other two. These medians follow whichever modes still carry the heat, so more scattering can raise them.", "Branches are counted from the lowest at each wavevector.", "The phonons' mesh has 3,375 wavevectors, and a listed mode's share of the heat is that of all its equivalent wavevectors together. The modes nearest Γ also stand for the longer waves that the mesh misses, so their shares, and those of the lowest frequencies, depend on the mesh.", "Tunnelling between branches is in the conductivity, and is left out of the shares of the heat and of the medians.", "Wavevectors q are in the reciprocal axes of the conventional cell.", "The remaining notes are on the crystal's structure and ground state.", "In an intermetallic compound, boride, carbide or silicide of a transition metal, the gap in r²SCAN can be too wide as well as too narrow."], "structure": {"cell": {"a": 6.253}, "sites": [["Li", "4a", 0, 0, 0], ["Sc", "4c", 0.25, 0.25, 0.25], ["Pd", "4b", 0.5, 0.5, 0.5], ["Ge", "4d", 0.75, 0.75, 0.75]], "relaxed_in": "r²SCAN", "starting_structure": "a calculated one from the Open Quantum Materials Database"}, "values": {"conductivity_W_per_m_K": 7.0, "isotopically_pure_conductivity_W_per_m_K": 7.3, "conductivity_in_100_nm_grains_W_per_m_K": 4.9, "frequency_below_which_heat_is_carried_in_100_nm_grains_cm-1": {"50%": 78, "90%": 147}, "percent_of_heat_by_the_lowest_three_branches_in_100_nm_grains": 88, "lattice_thermal_diffusivity_mm2_per_s": 2.9, "isochoric_heat_capacity_MJ_per_m3_K": 2.44, "heat_carriers": {"median_free_path_nm": 35, "median_speed_km_per_s": 2.6, "median_lifetime_ps": 10, "percent_of_heat_capacity_that_carries_half_the_heat": 1.6}, "frequency_below_which_heat_is_carried_cm-1": {"50%": 66, "90%": 121}, "percent_of_heat_by_frequency_cm-1": {"0 to 20": 5, "20 to 40": 20, "40 to 60": 15, "60 to 80": 24, "80 to 100": 21, "100 to 120": 5, "120 to 140": 2, "140 to 160": 4, "over 160": 4}, "percent_of_heat_by_branch": {"1": 35, "2": 26, "3": 30, "4": 2, "5": 3, "6": 1, "7 to 12": 3}, "modes_that_carry_the_most_heat": [{"branch": 3, "at": "q = (2/15, 0, 0)", "equivalent_wavevectors": 6, "frequency_cm-1": 33, "speed_km_per_s": 4.6, "lifetime_ps": 77, "percent_of_heat": 4.9}, {"branch": 3, "at": "q = (1/15, 1/15, 1/15)", "equivalent_wavevectors": 8, "frequency_cm-1": 36, "speed_km_per_s": 5.7, "lifetime_ps": 28, "percent_of_heat": 4.0}, {"branch": 3, "at": "q = (1/5, 1/15, 1/15)", "equivalent_wavevectors": 24, "frequency_cm-1": 62, "speed_km_per_s": 5.0, "lifetime_ps": 18, "percent_of_heat": 4.0}, {"branch": 1, "at": "q = (1/5, 1/15, 1/15)", "equivalent_wavevectors": 24, "frequency_cm-1": 33, "speed_km_per_s": 3.4, "lifetime_ps": 24, "percent_of_heat": 2.5}, {"branch": 3, "at": "q = (2/15, 2/15, 0)", "equivalent_wavevectors": 12, "frequency_cm-1": 55, "speed_km_per_s": 5.1, "lifetime_ps": 19, "percent_of_heat": 2.5}, {"branch": 1, "at": "q = (1/3, 1/5, 1/15)", "equivalent_wavevectors": 48, "frequency_cm-1": 47, "speed_km_per_s": 3.0, "lifetime_ps": 16, "percent_of_heat": 2.2}, {"branch": 1, "at": "q = (1/15, 1/15, 1/15)", "equivalent_wavevectors": 8, "frequency_cm-1": 16, "speed_km_per_s": 2.6, "lifetime_ps": 65, "percent_of_heat": 1.9}, {"branch": 2, "at": "q = (1/15, 1/15, 1/15)", "equivalent_wavevectors": 8, "frequency_cm-1": 16, "speed_km_per_s": 2.6, "lifetime_ps": 65, "percent_of_heat": 1.9}], "heat_capacity_weighted_anharmonic_linewidth_percent_of_frequency": 1.0, "cubic_forces_at_classical_thermal_displacements_percent_of_harmonic": 16, "four_phonon_percent_of_heat_carrying_phonons_scattering": 7, "tunnelling_percent_of_conductivity": 3}, "ground_state": {"method": "r²SCAN", "program": "dft", "energy_above_hull_meV_per_atom": 0, "magnetic_order": "none"}, "notes_on_the_results": {"notes": ["The conductivity would be 7% higher without four-phonon scattering, and 2% higher in the relaxation-time approximation.", "Our own correction for the longest sound waves, which phono3py's mesh samples poorly, gives 8% of the conductivity.", "The grains' walls are taken to scatter every phonon. The conductivity in grains includes 0.15 W/(m K) of tunnelling, which was calculated again with the walls' scattering added to the modes' widths.", "By the fitted force constants, the lowest optical mode at Γ is 155 cm⁻¹, with 55% of its kinetic energy on Ge and 43% on Pd; and the lowest mode of the waves that double the cell, at L, is 87 cm⁻¹, moving the atoms mostly across the wavevector, with 77% of its kinetic energy on Pd, 11% on Sc and 11% on Ge. A mode can be low because its atoms are heavy, so these shares needn't show which atom is held most loosely.", "A separate calculation of its harmonic spectrum, by frozen waves, found no imaginary mode at its own wavevectors."]}, "run_times": {"this_property": ["Drawing of randomly displaced supercells: 1 s on 4 vCPUs (AMD EPYC).", "r²SCAN single point, 84 runs: from 16 s (16 atoms, 24 k-points) to 72 s (32 atoms, 18 k-points) on 4 vCPUs (Intel Xeon), summing to 50 min.", "r²SCAN single point, 4 runs (32 atoms): from 11 s (24 k-points) to 36 s (36 k-points) on 16 vCPUs (Intel Xeon), summing to 1.8 min.", "r²SCAN DFPT permittivity and Born charges with their ground state (4 atoms, 7×7×7 k-mesh, further k-points of its own for the field's response): 30 s on 4 vCPUs (Intel Xeon).", "phono3py and FourPhonon, phonon Boltzmann transport with three-phonon scattering and randomly sampled four-phonon processes, after a fit of force constants to given forces (4 atoms, 3,375 three-phonon q-points): 1.9 min on 16 vCPUs (AMD EPYC).", "Together these used 4.3 vCPU-hours."]}}